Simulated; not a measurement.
{"formula": "SrAu2Ga2", "space_group": "P4/nmm", "property": "electric field gradients and quadrupole couplings", "method": {"name": "r²SCAN", "program": "dft", "known_error": "In our tests on 74 crystals, 83 quadrupole couplings of various elements lay typically 10% from the measured ones, and within 25% four times in five, though small ones can be far off."}, "notes": ["Spin–orbit coupling is left out, which can move the gradients at and beside Au. In our tests it moved some heavy elements' by next to nothing, and Bi's in Bi₂Se₃ by over half."], "caution": "Some of these results are doubtful; see the notes after them.", "structure": {"origin_choice": 2, "cell": {"a": 4.512, "c": 10.5}, "sites": [["Sr", "2c", 0.25, 0.25, 0.2509], ["Au", "2a", 0.75, 0.25, 0], ["Au", "2c", 0.25, 0.25, 0.6286], ["Ga", "2b", 0.75, 0.25, 0.5], ["Ga", "2c", 0.25, 0.25, 0.8742]], "relaxed_in": "r²SCAN", "starting_structure": "a calculated one from the Materials Project"}, "values": {"sites": null}, "ground_state": {"method": "r²SCAN", "program": "dft", "energy_above_hull_meV_per_atom": 0, "magnetic_order": "none"}, "notes_on_the_results": {"notes": ["The gradients are for atoms at rest. Vzz is the tensor's principal value of largest size, in 10²¹ V/m², and η its asymmetry. C_Q is the size of eQVzz/h, for ¹⁹⁷Au, which has spin 3/2 and Q = +547 mb (Stone, IAEA, INDC(NDS)-0833, 2021). A site's number counts its element's sites in the structure's order. None is given as a value, since a gradient at Au didn't settle.", "At Au1, Vzz = +7.20 along c and η = 0, so ¹⁹⁷Au has C_Q = 95.2 MHz and its NQR line at 47.6 MHz.", "The gradient at Au2 didn't settle, since its Vzz of about −0.24 changes by 0.39 on a coarser mesh of k-points.", "By Löwdin's projections, Au1's d orbitals hold 9.61 electrons, and dxy + dx²−y² − (dxz + dyz)/2 − dz² is 0.00, with z along the axis of Vzz. These counts move charge from anions to cations, so they compare only between sites with like neighbours, and to about 0.03 electron. A positive imbalance makes Vzz more positive, but uneven p orbitals, which aren't counted, often outweigh it.", "Vzz at other sites: Sr +1.31, Ga1 −3.35, Ga2 −0.68.", "At another element's site that isn't called unsure, a coarser mesh of k-points may change the gradient by up to a quarter, or by 0.04 × 10²¹ V/m² where it is small."]}, "run_times": {"this_property": ["r²SCAN single point with electric field gradients (10 atoms, 1,960 k-points, 800 eV cutoff): 63 s on 16 vCPUs (AMD EPYC).", "r²SCAN single point with electric field gradients (10 atoms, 864 k-points, 800 eV cutoff): 79 s on 4 vCPUs (AMD EPYC).", "r²SCAN single point (10 atoms, 432 k-points): 27 s on 4 vCPUs (AMD EPYC).", "Together these used 24 vCPU-minutes."]}}